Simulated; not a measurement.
{"formula": "Na2Cr2TaSe6", "space_group": "C2/m", "property": "band gap", "method": {"name": "HSE06, without phonons or spin–orbit coupling", "program": "dft", "known_error": "In our tests on 44 magnetic insulators of 3d metals, HSE06 missed the measured gap, mostly an edge of absorption, by 0.7 eV on average, and was usually too wide."}, "notes": ["The least direct gap is taken within one spin.", "HSE06's band edges were sought on its k-mesh, at points where the ground state's bands lie at or near their edges, and where its own levels pointed to a narrower gap. So a place that symmetry doesn't fix is usually taken from those bands, and is only rough.", "HSE06 can open a false gap in a magnetic chalcogenide, pnictide or intermetallic compound of V, Cr, Fe, Co or Ni that is really a metal, or make a real gap far too wide: in one of our tests three times the measured one.", "Spin–orbit coupling, which is left out, may change this gap.", "Coordinates of k are in the reciprocal axes of the conventional cell.", "The remaining notes are on the crystal's structure and ground state.", "r²SCAN can choose the wrong magnetic order, or give one to a crystal that really has none."], "caution": "The crystal's structure or ground state is in some doubt; see the notes after the results.", "structure": {"cell": {"a": 6.37, "b": 11.344, "c": 7.304, "beta": 107.03}, "sites": [["Na", "4g", 0, 0.1665, 0], ["Cr", "4h", 0, 0.3338, 0.5], ["Ta", "2c", 0, 0, 0.5], ["Se", "4i", 0.267, 0, 0.2915], ["Se", "8j", 0.2326, 0.1711, 0.7028]], "relaxed_in": "r²SCAN", "starting_structure": "a calculated one from the Alexandria database"}, "values": {"band_gap_eV": 0.8, "gap_type": "indirect", "valence_top_at": "near k = (0.22, 0.49, 0.38)", "conduction_bottom_at": "near k = (0.2, 0.72, −0.34)", "least_direct_gap_eV": 0.85, "least_direct_gap_at": "near k = (0.22, 0.56, 0.39)", "band_gap_with_spin_orbit_eV": null}, "ground_state": {"method": "r²SCAN", "program": "dft", "energy_above_hull_meV_per_atom": 59, "band_gap_eV": 0.24, "band_gap_with_spin_orbit_eV": 0.22, "magnetic_order": "ferromagnetic", "kind_of_order_is_decided_in_this_method": false}, "notes_on_the_results": {"notes": ["At their nearest, the two edges' k-points lie 0.27 Å⁻¹ apart.", "Both edges belong to the majority spin.", "HSE06 with spin–orbit coupling isn't set up here for magnets. The change that the coupling makes in r²SCAN would leave a gap of 0.79 eV, but what it does to this partly filled shell there needn't hold in HSE06.", "The remaining notes are on the crystal's structure and ground state.", "The magnetic order is undecided, since the lowest states are too close to rank with confidence.", "Calculated moments can open a gap as narrow as this crystal's in one that is really a metal, as r²SCAN's do in TaSe₂, though a real gap may also be wider."]}, "run_times": {"this_property": ["HSE06 single point with band energies, 4 runs (11 atoms, 30 k-points, spin-polarised): from 49 s (bands at 8 k-points) to 1.9 min (bands at 14 k-points) on 16 vCPUs (Intel Xeon), summing to 5.8 min.", "PBEsol+U single point, 2 runs (11 atoms, 12 k-points, spin-polarised): 9 to 12 s each on 4 vCPUs (Intel Xeon).", "PBEsol+U search for the lowest filling of the orbitals (11 atoms, 12 k-points, spin-polarised, light settings): 97 s on 4 vCPUs (Intel Xeon).", "Together these used 1.7 vCPU-hours."]}}